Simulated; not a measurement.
{"formula": "W4Ni2C", "space_group": "Fd-3m", "property": "electric field gradients and quadrupole couplings", "method": {"name": "r²SCAN", "program": "our DFT code", "known_error": "In our tests on 74 crystals, 83 quadrupole couplings of various elements lay typically 10% from the measured ones, and within 25% four times in five, though small ones can be far off."}, "notes": ["The gradients are for atoms at rest. Vzz is the tensor's principal value of largest size. A coupling is the size of eQVzz/h, for the isotope's tabulated quadrupole moment Q (Stone, IAEA, INDC(NDS)-0833, 2021). A site's number counts its element's sites in the structure's order.", "Spin–orbit coupling is left out, which can move the gradients at and beside W. In our tests it moved some heavy elements' by next to nothing, and Bi's in Bi₂Se₃ by over half.", "The gradient at Ni is less sure than the known error says. In our repeats of gradients over 0.3 × 10²¹ V/m² that passed our other checks, our DFT code's and VASP's sizes differed by over a quarter at 17 of 48 sites of Ni and 12 of 44 of Ir, against 4% of all others.", "We haven't compared a gradient at W1 and W2 with measurement, so the known error doesn't cover it."], "caution": "Some of these results are doubtful; see the notes after them.", "values": {"sites": {"W1": {"Vzz_1e21_V_per_m2": 7.09, "asymmetry": 0.0}, "W2": {"Vzz_1e21_V_per_m2": -13.2, "asymmetry": 0.65}, "Ni": {"Vzz_1e21_V_per_m2": -1.7, "asymmetry": 0.0, "Vzz_axis": "along ⟨111⟩", "isotope": "61Ni", "quadrupole_coupling_size_MHz": 6.67, "highest_NQR_line_MHz": 3.34}, "C": {"Vzz_1e21_V_per_m2": -0.06, "asymmetry": 0.0}}}, "structure": {"origin_choice": 2, "cell": {"a": 11.246}, "sites": [["W", "16c", 0, 0, 0], ["W", "48f", 0.4339, 0.125, 0.125], ["Ni", "32e", 0.208, 0.208, 0.208], ["C", "16d", 0.5, 0.5, 0.5]], "relaxed_in": "r²SCAN", "starting_structure": "a calculated one from the Materials Project"}, "ground_state": {"method": "r²SCAN", "program": "our DFT code", "energy_above_hull_meV_per_atom": 2, "magnetic_order": "none"}, "notes_on_the_results": {"notes": ["At Ni, a coarser mesh of k-points changes the gradient by 5%.", "Among the atoms of Ni, Vzz lies along 4 different directions.", "By Löwdin's projections, Ni's d orbitals hold 8.75 electrons, and dxy + dx²−y² − (dxz + dyz)/2 − dz² is −0.09, with z along the axis of Vzz. These counts move charge from anions to cations, so they compare only between sites with like neighbours, and to about 0.03 electron. A positive imbalance makes Vzz more positive, but uneven p orbitals, which aren't counted, often outweigh it.", "At W1, W2 and C, a coarser mesh of k-points may change the gradient by up to a quarter, or by 0.04 × 10²¹ V/m² where it is small."]}, "run_times": {"this_property": ["Our DFT code, r²SCAN single point with electric field gradients (28 atoms, 7×7×7 k-mesh): 11 s on 16 vCPUs (AMD EPYC).", "Our DFT code, r²SCAN single point with electric field gradients (28 atoms, 6×6×6 k-mesh): 26 s on 4 vCPUs (AMD EPYC).", "Our DFT code, r²SCAN single point (28 atoms, 7×7×7 k-mesh): 19 s on 16 vCPUs (AMD EPYC).", "Together these used 9.7 vCPU-minutes."]}}